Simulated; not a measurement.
{"formula": "C2H10Cl4CuN2", "space_group": "P2_1/c", "property": "refractive index and optical absorption", "method": {"name": "r²SCAN+rVV10 by independent particles, moved to HSE06's gap, without excitons, local fields, phonons or spin–orbit coupling", "program": "dft", "known_error": "We have no test on magnets, and in our tests on 54 other crystals with direct gaps over 1.2 eV, it missed the refractive index measured below the gap by 3% on average."}, "notes": ["The onsets share the error of HSE06's gap. In our tests on 44 magnetic insulators of 3d metals, HSE06 missed the measured gap, mostly an edge of absorption, by 0.7 eV on average, and was usually too wide.", "The remaining notes are on the crystal's structure and ground state.", "r²SCAN binds monovalent Cu in halides too weakly against divalent Cu and the metal, by 0.3 to 0.5 eV for each Cu atom in our tests against measurement. So it makes the real CuCl, CuBr and CuI unstable, and halides with less Cu too stable.", "Without a U, the gap in r²SCAN+rVV10 of a compound with moments on an open d shell can be several times too narrow.", "r²SCAN+rVV10 can choose the wrong magnetic order, or give one to a crystal that really has none."], "caution": "Some of these results are doubtful; see the notes after them.", "structure": {"cell": {"a": 8.064, "b": 7.324, "c": 7.003, "beta": 88.11}, "sites": [["N", "4e", 0.2677, 0.023, 0.5004], ["H", "4e", 0.1779, 0.5467, 0.9269], ["H", "4e", 0.2398, 0.0127, 0.6446], ["H", "4e", 0.2611, 0.1602, 0.4658], ["H", "4e", 0.4324, 0.6973, 0.9994], ["H", "4e", 0.4501, 0.5522, 0.7968], ["Cu", "2a", 0, 0, 0], ["C", "4e", 0.4335, 0.5553, 0.952], ["Cl", "4e", 0.0345, 0.7132, 0.7358], ["Cl", "4e", 0.2836, 0.0395, 0.9725]], "relaxed_in": "r²SCAN+rVV10", "starting_structure": "a calculated one from the Materials Project"}, "values": {"refractive_index_at_long_wavelengths": 1.81, "electronic_permittivity": 3.28, "refractive_index_at_589_nm": 1.91, "refractive_index_at_589_nm_by_polarisation": {"at 27° from a": 1.87, "along b": 1.92, "at 25° from c": 1.93}, "birefringence_at_long_wavelengths": 0.043, "birefringence_at_589_nm": 0.066, "abbe_number": 7.3, "onset_of_direct_absorption_at_1_per_μm_eV": 2.95, "onset_above_band_gap_eV": 0.21, "onset_of_direct_absorption_at_10_per_μm_eV": 3.01, "direct_absorption_at_589_nm_per_μm": 0, "efficiency_of_an_ideal_solar_cell_0.5_μm_thick_by_direct_absorption_percent": 5.3}, "ground_state": {"method": "r²SCAN+rVV10", "program": "dft", "energy_above_hull_meV_per_atom": 54, "magnetic_order": "antiferromagnetic"}, "notes_on_the_results": {"notes": ["Every transition is moved up by 1.74 eV, which makes the least direct gap 2.85 eV, as in HSE06. The band gap in HSE06 is 2.74 eV, and without phonons nothing is absorbed between the two.", "The transition across r²SCAN+rVV10's least direct gap is forbidden or nearly so: its Kane energy 2|p|²/m is under 0.01 eV. No transition at that point up to 3.0 eV higher has a mean Kane energy of 1 eV.", "The polarisations' onsets lie close together: their spread, from where one reaches 1 per μm to where all do, is 0.05 eV.", "Up to 10 eV, the mean ε₂, smoothed by 0.1 eV, has peaks of 4.1 at 3.2 eV, 0.99 at 4.2 eV, 0.88 at 5.4 eV and 1.2 at 5.8 eV.", "Sunlight (AM1.5G) offers 3.6 mA/cm² above the band gap of 2.74 eV, of which a film 500 nm thick on a mirror, with no reflection at its front, absorbs 2.4 by direct transitions. With only the radiative loss of a perfect absorber with that gap, a film's efficiency would be 5.3%. That is as uncertain as the absorption near the edge.", "The shift exceeds the gap that it corrects, so the strength of the absorption near the edge is uncertain. Where that absorption is strong, the index is uncertain too, even at long wavelengths. In a magnet one shift for all transitions is crude, and those within an ion's own shell, which colour many such crystals, are missing. Local fields would lower the index and the absorption most for light polarised perpendicular to its layers. In our tests on four layered semiconductors, that index less the one within the layers was 0.2 to 0.6 too high, so a large birefringence may be half the real one, and a small one many times too small or of the wrong sign."]}, "run_times": {"this_property": ["HSE06 single point with band energies (76 atoms, 8 k-points, bands at 6 k-points, spin-polarised): 91 s on 32 vCPUs (AMD EPYC).", "r²SCAN+rVV10 single point with independent-particle optics (76 atoms, 48 k-points, 24-point k-mesh for the optics, 343 bands, k·p interpolation between the k-points, spin-polarised): 4.2 min on 16 vCPUs (AMD EPYC).", "r²SCAN+rVV10 single point with independent-particle optics (76 atoms, 48 k-points, 1 k-point for the optics, 92 empty bands, spin-polarised): 2.0 min on 16 vCPUs (AMD EPYC).", "Together these used 2.5 vCPU-hours."]}}